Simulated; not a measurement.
{"formula": "Cu2ZnSiS4", "space_group": "I-42m", "property": "infrared spectrum", "method": {"name": "r²SCAN, from the harmonic vibrations at Γ and the Born charges", "program": "dft", "known_error": "In our tests of r²SCAN on 200 measured infrared and Raman lines of 41 crystals, half of the frequencies were within 1.6% and nine in ten within 7%, soft ones worst, but no intensity was compared with a measurement."}, "notes": ["By symmetry, the optical modes are 2A1 + 2B1, seen in Raman spectra alone; 4B2 + 6E, seen in both Raman and infrared spectra; and A2, seen in neither.", "Only a few kinds of bond are examined in naming a mode's motion, so it may also stretch others.", "The lines are at their harmonic, transverse frequencies. Stability away from Γ wasn't calculated. Intensities are areas, averaged over directions and for a mole of the formula as it's written. A relative one has the largest as 100, and is null where symmetry forbids the line. Brackets give the direction of the field that is absorbed. Only the main shares of the kinetic energy are given.", "The remaining notes are on the crystal's structure and ground state.", "r²SCAN puts Cu's and Ag's filled d levels too high, so such a compound's gap is typically 0.6 to 1.1 eV too narrow, and can close."], "structure": {"cell": {"a": 5.225, "c": 10.486}, "sites": [["Cu", "4d", 0, 0.5, 0.25], ["Zn", "2a", 0, 0, 0], ["Si", "2b", 0, 0, 0.5], ["S", "8i", 0.2333, 0.2333, 0.3772]], "relaxed_in": "r²SCAN", "starting_structure": "a calculated one from the Alexandria database"}, "values": {"infrared_active_lines": 10, "strongest_line_cm-1": 476, "its_intensity_km_per_mol": 1078, "total_intensity_km_per_mol": 2255, "highest_polar_longitudinal_frequency_cm-1": 528, "lines": [{"frequency_cm-1": 85, "symmetry": "E (⊥ c)", "relative_intensity": 2, "raman_active": true, "kinetic_energy": "Cu 41%, Zn 41%, S 17%"}, {"frequency_cm-1": 94, "symmetry": "B1", "relative_intensity": null, "raman_active": true, "kinetic_energy": "Cu 90%"}, {"frequency_cm-1": 118, "symmetry": "E (⊥ c)", "relative_intensity": 0, "raman_active": true, "kinetic_energy": "Cu 86%"}, {"frequency_cm-1": 123, "symmetry": "B2 (∥ c)", "relative_intensity": 0, "raman_active": true, "kinetic_energy": "Zn 68%"}, {"frequency_cm-1": 188, "symmetry": "B2 (∥ c)", "relative_intensity": 3, "raman_active": true, "kinetic_energy": "Cu 50%, S 34%, Si 15%", "motion": "stretches Cu–S"}, {"frequency_cm-1": 202, "symmetry": "E (⊥ c)", "relative_intensity": 19, "raman_active": true, "kinetic_energy": "S 37%, Zn 28%, Cu 20%"}, {"frequency_cm-1": 282, "symmetry": "E (⊥ c)", "relative_intensity": 3, "raman_active": true, "kinetic_energy": "S 78%", "motion": "stretches Cu–S"}, {"frequency_cm-1": 294, "symmetry": "E (⊥ c)", "relative_intensity": 24, "raman_active": true, "kinetic_energy": "S 84%"}, {"frequency_cm-1": 294, "symmetry": "A2", "relative_intensity": null, "raman_active": false, "kinetic_energy": "S 100%", "motion": "stretches Cu–S"}, {"frequency_cm-1": 314, "symmetry": "A1", "relative_intensity": null, "raman_active": true, "kinetic_energy": "S 100%"}, {"frequency_cm-1": 326, "symmetry": "B2 (∥ c)", "relative_intensity": 9, "raman_active": true, "kinetic_energy": "S 82%"}, {"frequency_cm-1": 331, "symmetry": "B1", "relative_intensity": null, "raman_active": true, "kinetic_energy": "S 90%", "motion": "stretches Cu–S"}, {"frequency_cm-1": 379, "symmetry": "A1", "relative_intensity": null, "raman_active": true, "kinetic_energy": "S 100%"}, {"frequency_cm-1": 476, "symmetry": "E (⊥ c)", "relative_intensity": 100, "raman_active": true, "kinetic_energy": "Si 61%, S 39%", "motion": "stretches Si–S"}, {"frequency_cm-1": 501, "symmetry": "B2 (∥ c)", "relative_intensity": 50, "raman_active": true, "kinetic_energy": "Si 63%, S 37%", "motion": "stretches Si–S"}]}, "ground_state": {"method": "r²SCAN", "program": "dft", "energy_above_hull_meV_per_atom": 0, "magnetic_order": "none"}, "notes_on_the_results": {"notes": ["The Born charges, as means over directions and each element's atoms, are 0.61 for Cu, 2.15 for Zn, 3.00 for Si and −1.59 for S. A line's dipole needn't follow from the mean Born charges, since their principal values run from 1.65 to 2.40 for Zn and from −2.45 to −0.94 for S."]}, "run_times": {"this_property": ["r²SCAN DFPT Γ-point phonons, permittivity and Born charges with their ground state (8 atoms, 5×5×5 k-mesh, further k-points of its own for the field's response): 24 s on 16 vCPUs (AMD EPYC)."]}}